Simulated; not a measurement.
{"formula": "BaMgTe2O7", "space_group": "Ama2", "property": "second-order optical susceptibility", "method": {"name": "r²SCAN perturbation theory to third order, for the electrons at low frequency with the ions held", "program": "The DFT code, with our own scripts for the figures over directions", "known_error": "In our tests on 17 crystals with gaps over 1.5 eV in r²SCAN, a main entry was typically 15% from the one measured with infrared light and at worst 3 times it, in NaNO₂, and small entries were far rougher."}, "notes": ["The response has local fields but no excitons, and keeps r²SCAN's own gap, which is about 2.8 eV on its k-mesh, though a mesh can miss the band edges.", "d is half of χ⁽²⁾, in Voigt's notation with x, y and z along a, b and c. Symmetry, and Kleinman's at low frequency, gives the entries that aren't listed, and all change sign in the inverted crystal.", "A powder's d is Kurtz and Perry's root mean square over orientations, which ignores phase matching. The largest d is a size, without its sign.", "Miller's ratio is the powder's d over the cube of the mean linear susceptibility.", "The values leave out spin–orbit coupling.", "The remaining notes are on the crystal's structure and ground state.", "The gap in r²SCAN is typically 20 to 30% too narrow, by our tests."], "values": {"powder_d_pm_per_V": 2.95, "largest_d_with_pump_and_harmonic_polarised_alike_pm_per_V": 7.16, "light_polarised_for_that_d": "along c", "d_pm_per_V": {"d33": 7.16, "d31": -1.49, "d32": -1.29}, "refractive_indices_for_light_polarised": {"along a": 1.935, "along b": 1.843, "along c": 2.035}, "miller_ratio_pm_per_V": 0.14}, "structure": {"cell": {"a": 5.579, "b": 15.279, "c": 7.324}, "sites": [["Ba", "4b", 0.25, 0.2088, 0], ["Mg", "4b", 0.25, 0.1175, 0.4856], ["Te", "4b", 0.25, 0.4221, 0.7383], ["Te", "4b", 0.25, 0.4263, 0.2553], ["O", "4a", 0, 0, 0.125], ["O", "4b", 0.25, 0.364, 0.4975], ["O", "4b", 0.25, 0.4857, 0.9641], ["O", "8c", 0.0057, 0.1439, 0.6879], ["O", "8c", 0.0061, 0.3444, 0.8089]], "relaxed_in": "r²SCAN", "starting_structure": "a measured one from the Crystallography Open Database"}, "ground_state": {"method": "r²SCAN", "program": "dft", "energy_above_hull_meV_per_atom": 0, "magnetic_order": "none"}, "run_times": {"this_property": ["r²SCAN DFPT Raman tensors and χ⁽²⁾ with their ground state (22 atoms, 4×4×4 k-mesh, further k-points of its own for the field's response): 2.6 min on 16 vCPUs (AMD EPYC)."]}}